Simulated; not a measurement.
{"formula": "Pt2ZnGa3", "space_group": "Pmc2_1", "property": "plasma frequency and Fermi velocity", "method": {"name": "r²SCAN", "program": "The DFT code and BoltzTraP2 26.3.1", "known_error": "In our tests on 28 metals, its plasma frequencies missed the measured ones by 13% in the median and were mostly too high, most of all in the magnets Fe and FeSn, at 1.7 and 2.6 times the measured."}, "notes": ["BoltzTraP2 interpolated the bands from 486 irreducible k-points. The sums over the Fermi surface are at 300 K, without spin–orbit coupling. The plasma frequency is Drude's, unscreened. All electrons are taken to have one mean free path λ, which isn't calculated. Correlations that make electrons heavier are left out."], "values": {"plasma_frequency_eV": 4.91, "rms_fermi_velocity_1e5_m_per_s": 8.89, "resistivity_times_mean_free_path_1e-16_ohm_m2": 19.3, "lowest_plasma_frequency_eV": 3.78, "highest_plasma_frequency_eV": 6.37, "resistivity_times_mean_free_path_along_best_axis_1e-16_ohm_m2": 12.8, "resistivity_times_mean_free_path_along_worst_axis_1e-16_ohm_m2": 29.1}, "structure": {"cell": {"a": 3.92, "b": 8.286, "c": 5.712}, "sites": [["Pt", "2a", 0, 0.0854, 0], ["Pt", "2b", 0.5, 0.4024, 0.486], ["Zn", "2a", 0, 0.4192, 0.7994], ["Ga", "2a", 0, 0.219, 0.3954], ["Ga", "2b", 0.5, 0.0968, 0.68], ["Ga", "2b", 0.5, 0.2928, 0.0645]], "relaxed_in": "r²SCAN", "starting_structure": "a calculated one from the Alexandria database"}, "ground_state": {"method": "r²SCAN", "program": "dft", "energy_above_hull_meV_per_atom": 48, "magnetic_order": "none"}, "notes_on_the_results": {"notes": ["The plasma frequency is 6.37 eV along a, 4.18 along c and 3.78 along b, with a root mean square of 4.91. On their own k-mesh, these sums have 0.18 states per eV and atom at the Fermi level.", "The resistivity times λ is 12.8 × 10⁻¹⁶ Ω m² along a, 23.6 along c and 29.1 along b, with a harmonic mean of 19.3."]}, "run_times": {"this_property": ["r²SCAN single point with band energies, 5 runs (12 atoms, 240 k-points): from 21 s (bands at 210 k-points) to 33 s (bands at 320 k-points) on 16 vCPUs (AMD EPYC), summing to 2.4 min.", "BoltzTraP2, band interpolation and Boltzmann transport, 3 runs (12 atoms, 8 bands): from 7 s (84 irreducible k-points) to 13 s (486 irreducible k-points) on 4 vCPUs (AMD EPYC), summing to 30 s.", "Together these used 41 vCPU-minutes."]}}